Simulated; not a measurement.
{"material": "amorphous La₇₁Zr₂₉ oxide", "nominal_atomic_percent": {"La": 26.84, "O": 62.19, "Zr": 10.96}, "how_its_cells_were_made": "The learned potential PET-MAD-S 1.6 cooled 6 melts of about 100 atoms (starting temperature 4000 to 4400 K) at 89 to 97 K/ps, with its pressure corrected to DFT's, to 45% of their starting temperature, and then to 300 K in a few ps. VASP, in r²SCAN+rVV10 without spin, then relaxed each glass's atoms and volume at 0 K. Springs kept the hot anions from pairing. So fast a quench leaves more disorder than a real glass has, and the composition may really crystallise or unmix.", "cells": 6, "density": {"method": "The volume that VASP's r²SCAN+rVV10 gave after the learned potential's quench.", "known_error": "It was 4% from the measured density (root mean square) in 45 oxide glasses and dense films.", "g_per_cm3": 6.03}, "thermal_conductivity": {"method": "Calculated by the harmonic theory of Allen and Feldman, in r²SCAN+rVV10 without spin, by our plane-wave PAW DFT code. That relaxed each cell's atoms again at its volume, to 0.003 eV/Å, and found its force constants by perturbation theory, at 500 eV and Γ. They were interpolated to 4×4×4 wavevectors, with the long-ranged forces of the Born charges. A mode's diffusivity sums its couplings to the others by the heat flux, and we gave that sum's delta function a Gaussian's standard deviation of 0.83 to 0.91 meV, which is four spacings of the lower half of the modes. The modes have Bose–Einstein statistics, and the structure is frozen at every temperature. Anharmonicity, the long free paths of sound waves, any electrons' heat and a film's interfaces are left out.", "known_error": "It usually reads low, and it failed its check on films. For about 55 bulk oxide glasses at room temperature, it gave a median 0.8 of the measured value, and 0.65 to 1.1 for eight in ten. About a quarter of those were measured as diffusivities, which we multiplied by our own heat capacities. For 19 oxide and nitride films the median was 0.8 too, but that range was 0.5 to 1.6, and it predicted the changes between one laboratory's films no better than assuming none. In–Zn and In–Ga–Zn oxides read 0.45 to 0.75, and no oxide of Hf or Zr could be checked. Other temperatures are nearly unchecked, and the cold values can be much lower still, as Si₃N₄'s was at 100 K.", "numerical_tests": "In tests on three to fourteen oxide cells each, other k-points, a higher cutoff or HSE06 moved the value at 300 K by under 2%. Twice the atoms moved Al₂O₃'s by 2%, and SiO₂'s by −1 ± 8%. VASP's force constants, with our own sum, agreed within 3% in two cells.", "cautions": ["Some of these results are doubtful; see the notes after them."], "at_300_k_w_per_m_k": 0.757, "its_standard_error_over_the_cells": 0.01, "by_cell_at_300_k_w_per_m_k": {"1": 0.803, "2": 0.766, "3": 0.739, "4": 0.753, "5": 0.762, "6": 0.722}, "thermal_diffusivity_at_300_k_mm2_per_s": 0.347, "by_temperature_w_per_m_k": {"100 K": 0.426, "150 K": 0.564, "200 K": 0.656, "250 K": 0.717, "300 K": 0.757, "400 K": 0.805, "500 K": 0.83, "600 K": 0.844}, "notes_on_the_results": {"cautions": ["In cells 1, 2 and 5, some interpolated modes away from Γ are imaginary, and are left out."]}}, "minimum_thermal_conductivity": {"method": "Cahill and Pohl's formula, for comparison, with the speeds of sound from Voigt's averages of VASP's r²SCAN+rVV10 elastic constants. For those a learned potential proposed how the ions follow a strain.", "known_error": "For about 75 oxides and nitrides, the value at 300 K was a median 1.0 times the measured one, and 0.7 to 1.6 for eight in ten. Such cells' Young's moduli average about a fifth under the measured ones, so the speeds are probably a tenth low.", "longitudinal_and_transverse_speeds_km_per_s": [4.78, 2.4], "at_300_k_w_per_m_k": 0.78, "at_high_temperature_w_per_m_k": 0.85}, "thermodynamics": {"method": "Our harmonic sums over the same r²SCAN+rVV10 modes of our DFT code, at constant volume.", "known_error": "They weren't checked against measurements. They leave out anharmonicity, expansion, the glass transition and the configurational entropy.", "heat_capacity_j_per_g_k": {"100 K": 0.175, "150 K": 0.251, "200 K": 0.303, "250 K": 0.338, "300 K": 0.361, "400 K": 0.39, "500 K": 0.405, "600 K": 0.413}, "vibrational_entropy_at_300_k_j_per_k_and_mole_of_atoms": 24.4, "zero_point_energy_mev_per_atom": 53.7}, "vibrations": {"method": "Our sums over the same harmonic r²SCAN+rVV10 modes and Allen–Feldman diffusivities of our DFT code, with the cells pooled. A participation ratio is 1 where all atoms share a mode's energy equally.", "known_error": "They weren't checked against measurements. In four cells of various glasses, VASP's wavenumbers agreed within about 5 cm⁻¹ (root mean square). So small a cell describes the lowest band poorly, and overstates a localised mode's participation ratio.", "columns": ["per cent of the modes", "their mean diffusivity in mm²/s", "per cent of the conductivity at 300 K", "their mean participation ratio at Γ", "per cent of the infrared intensity at Γ, by the Born charges of every cell"], "by_wavenumber_per_cm": {"0 to 50": [2.7, 0.828, 7.8, 0.21, 0.3], "50 to 100": [10.8, 0.494, 18.3, 0.25, 1.5], "100 to 150": [12.3, 0.409, 16.9, 0.31, 3.9], "150 to 200": [10.7, 0.315, 11.0, 0.39, 8.7], "200 to 250": [10.3, 0.258, 8.3, 0.4, 14.5], "250 to 300": [10.0, 0.277, 8.3, 0.37, 18.3], "300 to 350": [9.4, 0.295, 7.8, 0.36, 20.9], "350 to 400": [8.0, 0.286, 6.1, 0.34, 10.3], "400 to 450": [6.8, 0.288, 4.9, 0.3, 6.4], "450 to 500": [5.5, 0.292, 3.7, 0.3, 5.9], "500 to 550": [4.9, 0.304, 3.1, 0.32, 4.1], "550 to 600": [3.5, 0.322, 2.1, 0.29, 2.6], "600 to 650": [2.1, 0.312, 1.1, 0.19, 1.3], "650 to 700": [2.2, 0.096, 0.3, 0.13, 0.6], "700 to 750": [0.7, 0.036, 0.0, 0.07, 0.3], "750 to 800": [0.2, 0.017, 0.0, 0.03, 0.2]}}, "dielectric_response": {"method": "Perturbation theory in r²SCAN+rVV10 by our DFT code, on a shifted 2×2×2 mesh, with the ions' part from the harmonic modes at Γ. One soft mode can dominate that part in a cell, so these are medians over every cell.", "known_error": "These weren't themselves checked against measurements. In 356 oxide cells both constants were a median 2% above those of a method in VASP, whose static constant erred by about 25% against measured oxides. That one was 1.6 to 1.8 times too high for five of nine films with much La or Zr, and only 0.4 to 0.6 of the four highest measured constants, those of Nb₂O₅, SrTa₂O₆, LaLuO₃ and a bismuth borate.", "electronic_dielectric_constant": 4.34, "static_dielectric_constant": 25.6, "mean_born_charges_e": {"La": 4.13, "O": -2.63, "Zr": 4.81}}, "run_times": ["r²SCAN+rVV10 relaxation, perturbation theory with a field and Allen–Feldman sums in our DFT code, 6 runs (98 to 103 atoms): 618 to 914 s each on 16 vCPUs (AMD EPYC)."]}